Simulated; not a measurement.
{"material": "amorphous SiO₂/largely crystalline HfO₂ with an oxide layer of 50% Ce and 50% Nb", "family": "dipole layers between amorphous silica and largely crystalline hafnia", "design": {"dopant": "Nb", "codopant": "Ce", "share": 50}, "added_cations_1e14_per_cm2": {"Ce": 3.63, "Nb": 3.63}, "method": "Learned potentials made this structure. NEP89 quenched the two films, and PET-MAD relaxed them, and then, with every mass set to 25 u, melted the middle of the stack at 5000 K, held it at 3200 K for 4.5 ps, cooled it to 1400 K in 9 ps and then to 100 K, and relaxed it. r²SCAN at 500 eV (PAW, Γ point, dipole correction) then relaxed it for up to 12 steps, towards 0.12 eV/Å. Atoms tagged 0 stayed where the potentials put them, and those tagged 2 moved as one body. The undoped stacks' and crystalline oxides' values were calculated beforehand in the DFT code, with the same PAW files. A threshold shift is the vacuum step of a blank, which is the same stack with a layer of HfO₂, less this stack's.", "check_against_measurements": "This method missed its check: for six elements, differences between mean shifts were 0.32 V off, where 0.25 was allowed and predicting no change gives 0.44. That supports a large change's direction, and not its size. The other quantities are unchecked. No measured shift was compared for Ce. No measured shift was compared for Nb.", "limits": "There is no silicon channel, gate metal or fixed charge, and the layer was put at the interface by hand. The potentials have no explicit long-range electrostatics. PET-MAD's energies favour large dipoles more than r²SCAN's do, so it probably exaggerates differences between layers. The slab's free faces can set its gap. The melt's height is fixed by an assumed volume for each oxide, which the added thickness mostly repeats.", "note": "This is one small glass. Its step scatters from glass to glass by 0.6 to 1.2 V, depending on the layer, so only the mean of many is a prediction. A state's shares are as the DFT code divides it among the atoms, and another division would give other shares.", "zero_of_the_shifts": "The blank only adds HfO₂ to HfO₂, which should shift nothing, yet its vacuum step lies 0.26 ± 0.05 V from that of the stack with no layer, for an unknown cause. So the zero of these shifts is unsure by about that much, and those from the blank were mostly more negative than the measured ones.", "threshold_shift_of_all_cells_V": {"mean": -0.477, "standard_error": 0.052, "cells": 123, "mean_from_the_stack_with_no_layer": -0.204}, "r2SCAN": {"vacuum_step_hafnia_less_silica_eV": -1.18, "slab_gap_eV": 1.726, "highest_filled_state_shares": {"Si": 0.0, "O": 0.95, "Hf": 0.04, "Ce": 0.01, "Nb": 0.0}, "lowest_empty_state_shares": {"Si": 0.0, "O": 0.03, "Hf": 0.0, "Ce": 0.97, "Nb": 0.0}, "threshold_shift_V": -0.225, "largest_force_left_eV_per_angstrom": 0.277, "dopants": {"Ce": {"effective_coordination_number": 4.7, "oxygen_bond_angstrom": 2.193, "share_of_its_oxygens_on_Si": 0.26, "share_of_its_oxygens_on_Hf": 0.32}, "Nb": {"effective_coordination_number": 4.26, "oxygen_bond_angstrom": 1.89, "share_of_its_oxygens_on_Si": 0.05, "share_of_its_oxygens_on_Hf": 0.53}}, "Si_O_Si_bridges": 45, "oxygens_on_one_Si": 6, "O_O_bonds": 0}, "structure_from_the_learned_potentials": {"cell_angstrom": [10.5, 10.5, 29.0], "elements": "Si O Si O O Si Si O Si O O O O Si O Si O O O O Si O Si O O Si Si Si O O O O Si O O Si O O O Si O O O Si O Si O O O O O O O Si Si O O O O O O O Si Si Si O Si O O Si O O O Hf O O O Hf Hf O Hf O O O O O O O O O O Hf O O O Hf O O O Hf O O O O O Hf O O O Hf O Hf O Hf Hf O Hf O O O O O Hf Hf O Hf Hf O O O Hf O Hf Hf O O Hf O O O Hf O Hf Hf O O O O O Ce O O O O O Ce Nb O Nb Ce Ce Nb O Nb O O O O O O", "tags": "00001100011011111111101000011110101011010100110101001100111000000000110012211121221212212221111111212211222122122122121112221111221221122122211111111111111111111111111111", "positions_angstrom": [[4.75, 7.036, 8.352], [2.42, 5.132, 5.606], [0.911, 1.338, 5.871], [9.968, 1.146, 5.102], [8.041, 9.585, 10.552], [7.396, 5.701, 9.054], [4.015, 5.354, 5.984], [6.361, 6.863, 8.562], [9.177, 10.267, 5.535], [10.077, 8.292, 9.263], [5.786, 0.499, 11.52], [8.077, 5.046, 7.705], [2.59, 3.412, 12.864], [4.325, 0.508, 10.733], [6.587, 4.689, 10.05], [0.724, 8.086, 12.28], [2.528, 4.042, 10.202], [10.366, 6.752, 11.856], [4.569, 0.767, 9.151], [2.105, 8.74, 9.227], [1.491, 4.669, 9.144], [4.184, 5.686, 7.593], [3.061, 8.273, 10.455], [8.884, 2.545, 7.817], [4.571, 6.675, 5.196], [6.017, 2.934, 5.959], [1.333, 4.062, 6.2], [7.32, 0.533, 10.851], [2.204, 7.728, 11.706], [6.759, 3.859, 12.744], [3.852, 9.523, 11.023], [9.097, 10.41, 7.175], [8.192, 4.393, 13.371], [2.568, 8.235, 5.215], [3.164, 1.519, 11.198], [8.727, 3.839, 6.844], [0.05, 9.377, 11.542], [7.095, 1.25, 9.409], [7.56, 3.459, 5.754], [9.701, 5.557, 10.966], [10.188, 4.301, 6.207], [8.108, 1.257, 12.039], [1.618, 2.688, 5.365], [0.97, 7.788, 8.568], [1.491, 6.273, 8.777], [9.645, 9.548, 10.21], [4.386, 8.223, 7.292], [8.726, 3.18, 14.302], [6.209, 0.022, 7.211], [9.892, 0.536, 9.543], [0.701, 8.116, 7.033], [10.209, 9.089, 5.015], [0.067, 4.61, 9.945], [3.176, 3.148, 11.4], [6.171, 10.5, 5.581], [0.667, 1.459, 7.471], [8.561, 6.244, 10.036], [4.757, 3.422, 11.261], [4.093, 7.205, 9.81], [5.818, 1.536, 5.12], [7.659, 10.104, 5.005], [1.819, 3.884, 7.722], [4.148, 8.184, 5.669], [5.887, 1.155, 8.321], [1.2, 8.951, 5.729], [4.926, 4.071, 5.567], [9.696, 1.158, 8.061], [5.078, 9.391, 5.08], [9.143, 4.55, 12.082], [5.882, 4.528, 11.505], [1.77, 10.483, 5.741], [5.759, 2.565, 7.53], [3.96, 6.117, 18.332], [4.368, 2.549, 23.57], [0.368, 9.553, 21.982], [6.779, 4.266, 20.399], [4.281, 4.175, 19.939], [5.512, 9.582, 19.865], [7.034, 7.799, 22.468], [7.983, 9.551, 14.08], [4.37, 6.048, 23.569], [3.225, 0.8, 23.992], [9.625, 0.81, 19.597], [5.667, 7.798, 23.94], [6.793, 9.376, 18.308], [0.37, 6.051, 21.982], [5.618, 9.552, 21.984], [9.562, 8.062, 19.687], [0.415, 4.299, 23.937], [8.144, 2.549, 22.179], [8.146, 6.049, 22.177], [2.817, 4.339, 18.508], [6.807, 7.764, 20.323], [1.595, 9.609, 18.451], [2.729, 4.482, 16.464], [5.297, 6.038, 19.899], [9.215, 5.986, 18.319], [1.579, 0.869, 20.343], [8.474, 4.299, 23.99], [0.176, 6.058, 19.795], [5.615, 2.55, 21.983], [3.226, 7.8, 23.991], [10.14, 0.751, 15.845], [9.43, 3.071, 17.795], [0.365, 2.548, 21.979], [9.62, 2.548, 23.567], [3.224, 4.3, 23.995], [0.65, 3.208, 15.445], [5.666, 4.298, 23.939], [9.622, 9.548, 23.57], [6.669, 0.794, 20.4], [9.619, 6.048, 23.567], [0.418, 0.8, 23.939], [8.039, 4.348, 18.775], [1.783, 4.299, 22.466], [2.896, 9.55, 22.18], [2.732, 0.872, 18.421], [5.618, 6.049, 21.982], [5.753, 10.372, 15.612], [1.542, 7.701, 20.284], [7.385, 1.95, 15.97], [8.476, 0.801, 23.994], [4.37, 9.55, 23.569], [7.033, 0.799, 22.469], [6.716, 5.966, 18.48], [0.204, 9.712, 19.915], [7.934, 7.626, 18.557], [9.508, 4.225, 20.149], [2.893, 2.55, 22.181], [2.897, 6.048, 22.18], [5.496, 2.44, 19.846], [5.666, 0.801, 23.941], [1.782, 0.799, 22.465], [2.783, 7.8, 18.588], [2.965, 6.086, 14.356], [8.145, 9.55, 22.186], [1.785, 7.799, 22.466], [4.222, 2.491, 17.877], [8.476, 7.796, 23.994], [0.417, 7.801, 23.938], [7.032, 4.299, 22.466], [1.538, 4.425, 20.228], [1.18, 9.697, 15.58], [0.136, 2.508, 19.812], [1.469, 6.067, 18.195], [0.642, 8.369, 13.878], [1.626, 2.566, 18.417], [4.282, 9.226, 17.91], [2.459, 0.584, 16.452], [5.127, 5.79, 14.356], [6.713, 2.839, 18.297], [5.309, 5.865, 12.226], [5.04, 7.628, 15.397], [10.042, 8.695, 16.296], [2.239, 7.934, 16.424], [9.034, 7.63, 14.922], [5.73, 8.897, 16.59], [4.25, 0.721, 19.757], [9.578, 2.472, 15.968], [7.16, 0.828, 13.942], [2.468, 2.174, 14.681], [5.714, 2.744, 16.462], [7.43, 7.809, 16.54], [1.866, 6.097, 15.847], [4.257, 7.892, 20.081], [1.758, 0.388, 14.037], [5.903, 4.498, 16.083], [7.821, 5.799, 14.114], [0.115, 6.009, 15.365], [4.766, 2.261, 14.918]]}, "structure_after_r2SCAN": {"cell_angstrom": [10.5, 10.5, 29.0], "elements": "Si O Si O O Si Si O Si O O O O Si O Si O O O O Si O Si O O Si Si Si O O O O Si O O Si O O O Si O O O Si O Si O O O O O O O Si Si O O O O O O O Si Si Si O Si O O Si O O O Hf O O O Hf Hf O Hf O O O O O O O O O O Hf O O O Hf O O O Hf O O O O O Hf O O O Hf O Hf O Hf Hf O Hf O O O O O Hf Hf O Hf Hf O O O Hf O Hf Hf O O Hf O O O Hf O Hf Hf O O O O O Ce O O O O O Ce Nb O Nb Ce Ce Nb O Nb O O O O O O", "tags": "00001100011011111111101000011110101011010100110101001100111000000000110012211121221212212221111111212211222122122122121112221111221221122122211111111111111111111111111111", "positions_angstrom": [[4.75, 7.036, 8.352], [2.42, 5.132, 5.606], [0.911, 1.338, 5.871], [9.968, 1.146, 5.102], [7.962, 9.501, 10.387], [7.385, 5.698, 9.009], [4.015, 5.354, 5.984], [6.361, 6.863, 8.562], [9.177, 10.267, 5.535], [10.049, 8.221, 9.226], [5.801, 0.426, 11.481], [8.077, 5.046, 7.705], [3.056, 3.5, 12.798], [4.33, 0.465, 10.737], [6.604, 4.576, 9.854], [0.606, 7.916, 12.229], [2.379, 3.998, 10.246], [10.347, 6.533, 11.79], [4.556, 0.739, 9.156], [2.076, 8.776, 9.223], [1.46, 4.673, 9.104], [4.184, 5.686, 7.593], [3.013, 8.271, 10.449], [8.884, 2.545, 7.817], [4.571, 6.675, 5.196], [6.017, 2.934, 5.959], [1.333, 4.062, 6.2], [7.316, 0.46, 10.78], [2.11, 7.699, 11.653], [6.704, 3.486, 12.36], [3.805, 9.501, 11.066], [9.097, 10.41, 7.175], [8.066, 4.096, 13.03], [2.568, 8.235, 5.215], [3.131, 1.443, 11.322], [8.727, 3.839, 6.844], [-0.096, 9.213, 11.534], [7.096, 1.264, 9.394], [7.56, 3.459, 5.754], [9.636, 5.423, 10.847], [10.188, 4.301, 6.207], [8.192, 1.056, 11.969], [1.618, 2.688, 5.365], [0.97, 7.788, 8.568], [1.532, 6.285, 8.801], [9.583, 9.472, 10.158], [4.386, 8.223, 7.292], [8.639, 3.005, 14.079], [6.209, 0.022, 7.211], [9.891, 0.475, 9.53], [0.701, 8.116, 7.033], [10.209, 9.089, 5.015], [-0.033, 4.584, 9.72], [3.258, 3.108, 11.26], [6.171, 10.5, 5.581], [0.667, 1.459, 7.471], [8.483, 6.237, 10.058], [4.76, 3.166, 10.702], [4.073, 7.231, 9.799], [5.818, 1.536, 5.12], [7.659, 10.104, 5.005], [1.819, 3.884, 7.722], [4.148, 8.184, 5.669], [5.887, 1.155, 8.321], [1.2, 8.951, 5.729], [4.926, 4.071, 5.567], [9.696, 1.158, 8.061], [5.078, 9.391, 5.08], [9.129, 4.262, 11.83], [5.828, 4.256, 11.213], [1.77, 10.483, 5.741], [5.759, 2.565, 7.53], [3.84, 5.981, 17.918], [4.301, 2.409, 23.073], [0.3, 9.413, 21.485], [6.704, 4.128, 19.913], [4.207, 4.03, 19.458], [5.442, 9.426, 19.348], [6.967, 7.659, 21.971], [8.072, 8.932, 13.574], [4.303, 5.908, 23.072], [3.158, 0.66, 23.495], [9.521, 0.694, 19.148], [5.6, 7.658, 23.443], [6.586, 9.143, 17.698], [0.303, 5.911, 21.485], [5.551, 9.412, 21.487], [9.454, 7.894, 19.25], [0.348, 4.159, 23.44], [8.077, 2.409, 21.682], [8.079, 5.91, 21.68], [2.756, 4.168, 18.049], [6.758, 7.648, 19.805], [1.34, 9.47, 17.878], [2.744, 4.5, 15.936], [5.238, 5.915, 19.418], [9.118, 5.835, 17.844], [1.498, 0.687, 19.828], [8.407, 4.16, 23.493], [0.057, 5.914, 19.324], [5.548, 2.411, 21.486], [3.159, 7.66, 23.494], [9.711, 0.434, 15.391], [9.352, 2.919, 17.346], [0.298, 2.408, 21.482], [9.552, 2.408, 23.07], [3.156, 4.16, 23.498], [0.761, 2.673, 15.025], [5.598, 4.158, 23.442], [9.555, 9.408, 23.073], [6.592, 0.644, 19.881], [9.552, 5.908, 23.07], [0.351, 0.66, 23.442], [7.943, 4.218, 18.304], [1.716, 4.16, 21.969], [2.829, 9.41, 21.683], [2.61, 0.699, 17.962], [5.551, 5.909, 21.485], [5.562, 9.738, 14.823], [1.446, 7.578, 19.796], [7.217, 1.587, 15.614], [8.409, 0.661, 23.497], [4.303, 9.41, 23.072], [6.966, 0.66, 21.972], [6.636, 5.832, 17.994], [0.051, 9.565, 19.44], [7.882, 7.525, 17.989], [9.425, 4.095, 19.678], [2.826, 2.41, 21.684], [2.83, 5.908, 21.683], [5.4, 2.277, 19.382], [5.599, 0.661, 23.444], [1.715, 0.659, 21.968], [2.679, 7.645, 18.154], [2.359, 6.018, 13.849], [8.078, 9.41, 21.689], [1.718, 7.66, 21.969], [4.077, 2.337, 17.435], [8.409, 7.657, 23.497], [0.35, 7.661, 23.441], [6.965, 4.16, 21.969], [1.469, 4.263, 19.75], [0.787, 9.391, 15.492], [0.054, 2.383, 19.339], [1.352, 5.856, 17.732], [0.401, 8.004, 13.847], [1.525, 2.42, 17.924], [4.061, 9.096, 17.414], [2.226, 0.38, 16.003], [4.315, 5.191, 13.99], [6.584, 2.734, 17.819], [5.083, 5.46, 11.981], [4.582, 7.057, 15.162], [9.642, 8.331, 16.252], [1.979, 7.74, 16.069], [8.793, 7.153, 14.612], [5.416, 8.446, 16.052], [4.164, 0.561, 19.262], [9.589, 2.276, 15.564], [7.396, 0.278, 13.849], [2.448, 1.483, 14.065], [5.583, 2.476, 16.043], [7.1, 7.448, 16.006], [1.52, 5.927, 15.499], [4.184, 7.767, 19.611], [1.441, -0.187, 13.715], [5.721, 4.184, 15.509], [7.696, 5.507, 13.698], [-0.213, 5.485, 15.179], [4.575, 1.793, 14.628]]}, "run_times": ["melt and quench of 2 cells with the learned potential PET-MAD, 64 runs (170 atoms): 2,594 to 6,460 s each on 4 vCPUs (AMD EPYC, Intel Xeon).", "r²SCAN relaxation, 128 runs (170 atoms): 470 to 13,228 s each on 16 vCPUs (AMD EPYC, Intel Xeon).", "HSE06 single point, 4 runs (170 atoms): 803 to 1,091 s each on 16 vCPUs (AMD EPYC)."]}